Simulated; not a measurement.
{"material": "amorphous SiO₂/largely crystalline HfO₂ with an oxide layer of 75% Ti and 25% Pr", "family": "dipole layers between amorphous silica and largely crystalline hafnia", "design": {"dopant": "Ti", "codopant": "Pr", "share": 25}, "added_cations_1e14_per_cm2": {"Pr": 1.81, "Ti": 5.44}, "method": "Learned potentials made this structure. NEP89 quenched the two films, and PET-MAD relaxed them, and then, with every mass set to 25 u, melted the middle of the stack at 5000 K, held it at 3200 K for 4.5 ps, cooled it to 1400 K in 9 ps and then to 100 K, and relaxed it. r²SCAN in our DFT code at 500 eV (PAW, Γ point, dipole correction) then relaxed it for up to 12 steps, towards 0.12 eV/Å. Atoms tagged 0 stayed where the potentials put them, and those tagged 2 moved as one body. The undoped stacks' and crystalline oxides' values were calculated beforehand in our DFT code, with the same PAW files. A threshold shift is the vacuum step of a blank, which is the same stack with a layer of HfO₂, less this stack's. The learned potential is poor for open 4f shells, so it melted La in place of Pr, and only the DFT relaxation tells the two apart. There Pr is trivalent, with its 4f electrons held in the core, so their levels are left out of the gap.", "check_against_measurements": "This method missed its check: for six elements, differences between mean shifts were 0.32 V off, where 0.25 was allowed and predicting no change gives 0.44. That supports a large change's direction, and not its size. The other quantities are unchecked. No measured shift was compared for Pr. Measured with Ti alone, in other stacks: about +0.25 V for 1 nm of its oxide (Maeng et al., Applied Physics Letters 96, 082905, 2010).", "limits": "There is no silicon channel, gate metal or fixed charge, and the layer was put at the interface by hand. The potentials have no explicit long-range electrostatics. PET-MAD's energies favour large dipoles more than r²SCAN's do, so it probably exaggerates differences between layers. The slab's free faces can set its gap. The melt's height is fixed by an assumed volume for each oxide, which the added thickness mostly repeats.", "note": "This is one small glass. Its step scatters from glass to glass by 0.6 to 1.2 V, depending on the layer, so only the mean of many is a prediction. A state's shares are as our DFT code divides it among the atoms, and another division would give other shares.", "caution": "Some of these results are doubtful; see the notes after them.", "zero_of_the_shifts": "The blank only adds HfO₂ to HfO₂, which should shift nothing, yet its vacuum step lies 0.26 ± 0.05 V from that of the stack with no layer, for an unknown cause. So the zero of these shifts is unsure by about that much, and those from the blank were mostly more negative than the measured ones. This layer's mean shift is negative from the blank and positive from the stack with no layer, so the calculation doesn't show which way it moves a threshold.", "threshold_shift_of_all_cells_V": {"mean": -0.144, "standard_error": 0.068, "cells": 127, "mean_from_the_stack_with_no_layer": 0.122}, "r2SCAN": {"vacuum_step_hafnia_less_silica_eV": -3.497, "slab_gap_eV": 1.777, "highest_filled_state_shares": {"O": 0.96, "Si": 0.04, "Hf": 0.0, "Ti": 0.0, "Pr": 0.0}, "lowest_empty_state_shares": {"O": 0.21, "Si": 0.0, "Hf": 0.03, "Ti": 0.76, "Pr": 0.0}, "threshold_shift_V": 2.069, "largest_force_left_eV_per_angstrom": 0.079, "dopants": {"Pr": {"effective_coordination_number": 5.16, "oxygen_bond_angstrom": 2.438, "share_of_its_oxygens_on_Si": 0.5, "share_of_its_oxygens_on_Hf": 0.4}, "Ti": {"effective_coordination_number": 4.59, "oxygen_bond_angstrom": 1.88, "share_of_its_oxygens_on_Si": 0.41, "share_of_its_oxygens_on_Hf": 0.41}}, "Si_O_Si_bridges": 42, "oxygens_on_one_Si": 13, "O_O_bonds": 0}, "structure_from_the_learned_potentials": {"cell_angstrom": [10.5, 10.5, 29.0], "elements": "O Si Si Si O O O Si O O O Si Si O Si O Si Si Si O Si O O Si O O O Si Si O O O O O Si O O Si O O Si O O O O Si O O Si O O O O Si O Si O O O Si Si O O Si O O O O O O O O O O O O O O O Hf O O O Hf O O O Hf O O Hf O Hf O O O O Hf O O O Hf O O Hf O O Hf Hf Hf O O O Hf O Hf O O O O O Hf Hf Hf Hf O O O Hf Hf O O Hf O O O Hf Hf Hf O Hf O O O O O Ti Ti O O O Ti Ti O Ti Ti O O O O Pr Pr O O O O O", "tags": "00111100000110111001000110100110001110100111110011010100111110001101111012212111111212121221211121122221122121122121221212122111122212221121222111111111111111111111111", "positions_angstrom": [[3.377, 3.662, 5.894], [4.443, 4.417, 6.878], [6.77, 6.116, 9.095], [4.128, 2.098, 11.603], [6.027, 5.571, 12.398], [0.622, 6.429, 12.154], [4.053, 10.207, 8.342], [3.452, 9.07, 7.34], [10.32, 10.194, 5.707], [0.429, 7.787, 6.991], [9.6, 4.135, 7.205], [3.727, 8.931, 12.068], [4.889, 0.135, 9.646], [0.727, 4.237, 5.25], [0.229, 2.29, 16.754], [4.278, 1.539, 10.084], [0.857, 7.812, 11.346], [1.226, 7.245, 8.339], [0.24, 4.218, 8.324], [1.788, 6.002, 16.149], [5.361, 7.169, 6.822], [0.87, 9.965, 8.162], [9.397, 2.346, 5.217], [10.125, 9.16, 13.688], [0.798, 1.423, 9.931], [4.699, 8.564, 6.436], [8.27, 2.121, 10.673], [9.644, 3.925, 5.618], [10.428, 0.563, 8.837], [2.35, 8.414, 11.459], [9.1, 10.441, 9.515], [4.219, 6.012, 6.755], [7.773, 5.666, 7.85], [6.551, 6.678, 5.83], [1.51, 2.548, 10.934], [4.608, 3.604, 11.371], [9.897, 3.933, 9.65], [0.819, 9.331, 6.662], [5.132, 1.396, 12.66], [2.749, 7.837, 8.177], [1.814, 3.294, 6.097], [7.628, 6.585, 10.441], [2.558, 1.862, 12.003], [3.412, 9.773, 13.434], [9.483, 2.239, 15.787], [4.498, 6.106, 12.166], [6.019, 4.172, 6.485], [0.948, 5.666, 8.435], [7.833, 0.574, 10.299], [6.491, 0.362, 9.392], [9.992, 1.498, 7.584], [10.394, 8.901, 12.129], [1.41, 1.772, 5.686], [4.14, 4.416, 9.988], [2.364, 9.515, 6.211], [7.235, 5.285, 6.34], [4.694, 7.692, 12.436], [2.346, 3.718, 10.223], [0.574, 7.761, 9.756], [9.285, 3.34, 11.004], [7.542, 5.858, 11.908], [4.112, 3.984, 8.402], [5.928, 7.349, 8.35], [10.37, 1.303, 6.003], [5.838, 4.961, 9.665], [0.162, 3.02, 11.859], [1.483, 3.366, 7.695], [7.504, 10.332, 11.695], [4.616, 9.678, 10.931], [8.51, 4.483, 11.894], [3.774, 5.869, 10.737], [8.346, 4.826, 5.224], [6.822, 4.224, 17.93], [3.452, 5.28, 21.966], [10.45, 0.029, 21.963], [8.72, 1.41, 20.086], [6.95, 7.807, 21.776], [5.14, 5.877, 16.135], [5.332, 9.17, 16.586], [3.32, 7.853, 19.742], [5.256, 6.931, 19.989], [1.69, 1.33, 20.055], [8.223, 6.614, 13.193], [10.451, 3.806, 23.351], [3.349, 7.781, 15.249], [8.699, 2.512, 23.723], [3.376, 1.414, 18.099], [1.701, 1.143, 22.245], [2.45, 9.791, 16.374], [5.2, 7.765, 23.731], [3.452, 3.805, 23.348], [8.98, 9.06, 19.455], [5.202, 1.142, 22.245], [8.804, 3.847, 19.427], [1.713, 6.534, 20.093], [3.503, 3.829, 15.206], [3.449, 2.554, 21.762], [8.357, 0.183, 18.448], [5.177, 1.498, 20.066], [1.705, 4.952, 23.782], [3.451, 0.027, 21.96], [8.701, 6.398, 22.263], [1.7, 2.512, 23.716], [0.849, 8.541, 17.735], [1.737, 5.269, 18.233], [8.701, 10.209, 23.779], [10.452, 5.282, 21.97], [7.142, 7.903, 19.703], [10.45, 9.062, 23.358], [1.884, 10.341, 18.424], [3.386, 6.535, 18.223], [5.201, 2.511, 23.717], [10.443, 2.558, 21.764], [8.553, 5.379, 17.87], [5.201, 4.951, 23.781], [0.025, 7.762, 19.587], [10.442, 7.809, 21.777], [8.698, 7.766, 23.738], [1.597, 9.1, 20.004], [6.95, 2.555, 21.763], [5.125, 4.079, 19.768], [8.7, 1.145, 22.248], [6.861, 2.895, 19.565], [5.203, 6.394, 22.259], [6.952, 3.804, 23.351], [6.61, 9.658, 18.931], [3.773, 9.546, 18.833], [0.004, 0.149, 14.225], [5.169, 0.214, 17.827], [3.451, 9.06, 23.355], [6.953, 5.28, 21.968], [1.702, 10.208, 23.776], [10.473, 2.704, 19.667], [5.2, 10.207, 23.777], [1.698, 7.766, 23.73], [8.703, 4.953, 23.783], [5.228, 5.493, 18.161], [3.499, 2.75, 19.659], [6.951, 9.06, 23.357], [1.687, 3.888, 19.77], [1.701, 6.395, 22.259], [6.952, 0.027, 21.963], [3.449, 7.805, 21.774], [8.689, 6.621, 20.114], [1.644, 1.991, 16.087], [10.42, 6.166, 18.294], [3.55, 5.727, 15.222], [6.47, 0.279, 13.114], [8.557, 9.186, 14.159], [6.84, 1.529, 18.047], [8.488, 10.133, 16.578], [1.67, 8.06, 16.02], [3.383, 2.481, 16.308], [8.711, 5.83, 15.98], [8.896, 0.573, 15.044], [4.091, 9.642, 15.155], [3.476, 3.937, 17.792], [0.288, 3.664, 17.634], [3.567, 5.663, 13.438], [5.827, 9.444, 14.172], [7.071, 7.66, 15.235], [10.161, 5.521, 13.84], [10.495, 1.174, 18.035], [7.52, 1.301, 14.168], [7.014, 6.792, 18.006], [4.511, 1.028, 15.904], [0.415, 8.019, 14.639]]}, "structure_after_r2SCAN": {"cell_angstrom": [10.5, 10.5, 29.0], "elements": "O Si Si Si O O O Si O O O Si Si O Si O Si Si Si O Si O O Si O O O Si Si O O O O O Si O O Si O O Si O O O O Si O O Si O O O O Si O Si O O O Si Si O O Si O O O O O O O O O O O O O O O Hf O O O Hf O O O Hf O O Hf O Hf O O O O Hf O O O Hf O O Hf O O Hf Hf Hf O O O Hf O Hf O O O O O Hf Hf Hf Hf O O O Hf Hf O O Hf O O O Hf Hf Hf O Hf O O O O O Ti Ti O O O Ti Ti O Ti Ti O O O O Pr Pr O O O O O", "tags": "00111100000110111001000110100110001110100111110011010100111110001101111012212111111212121221211121122221122121122121221212122111122212221121222111111111111111111111111", "positions_angstrom": [[3.377, 3.662, 5.894], [4.443, 4.417, 6.878], [6.773, 6.117, 9.078], [4.144, 2.093, 11.609], [6.068, 5.504, 12.389], [0.767, 6.364, 12.061], [4.053, 10.207, 8.342], [3.452, 9.07, 7.34], [10.32, 10.194, 5.707], [0.429, 7.787, 6.991], [9.6, 4.135, 7.205], [3.852, 8.872, 11.985], [4.916, 0.134, 9.614], [0.727, 4.237, 5.25], [0.631, 2.188, 16.544], [4.262, 1.5, 10.109], [0.973, 7.759, 11.291], [1.226, 7.245, 8.339], [0.24, 4.218, 8.324], [2.193, 5.859, 16.03], [5.361, 7.169, 6.822], [0.87, 9.965, 8.162], [9.397, 2.346, 5.217], [10.412, 9.127, 13.624], [0.771, 1.421, 9.966], [4.699, 8.564, 6.436], [8.264, 2.085, 10.667], [9.644, 3.925, 5.618], [10.428, 0.563, 8.837], [2.459, 8.384, 11.406], [9.107, 10.413, 9.493], [4.219, 6.012, 6.755], [7.773, 5.666, 7.85], [6.551, 6.678, 5.83], [1.525, 2.54, 10.937], [4.618, 3.599, 11.353], [9.898, 3.906, 9.642], [0.819, 9.331, 6.662], [5.186, 1.415, 12.65], [2.749, 7.837, 8.177], [1.814, 3.294, 6.097], [7.642, 6.571, 10.426], [2.572, 1.878, 12.029], [3.622, 9.72, 13.373], [9.824, 2.163, 15.655], [4.549, 6.045, 12.097], [6.019, 4.172, 6.485], [0.948, 5.666, 8.435], [7.84, 0.549, 10.246], [6.503, 0.402, 9.34], [9.992, 1.498, 7.584], [10.531, 8.854, 12.064], [1.41, 1.772, 5.686], [4.162, 4.41, 9.965], [2.364, 9.515, 6.211], [7.235, 5.285, 6.34], [4.779, 7.618, 12.377], [2.343, 3.714, 10.233], [0.588, 7.776, 9.737], [9.287, 3.285, 10.964], [7.559, 5.823, 11.866], [4.112, 3.984, 8.402], [5.928, 7.349, 8.35], [10.37, 1.303, 6.003], [5.856, 4.953, 9.661], [0.157, 3.042, 11.875], [1.483, 3.366, 7.695], [7.535, 10.295, 11.643], [4.743, 9.633, 10.879], [8.511, 4.43, 11.851], [3.786, 5.863, 10.688], [8.346, 4.826, 5.224], [7.236, 4.101, 17.74], [3.89, 5.137, 21.767], [10.889, -0.114, 21.764], [9.184, 1.26, 19.912], [7.389, 7.664, 21.576], [5.546, 5.824, 15.966], [5.723, 9.041, 16.465], [3.748, 7.725, 19.544], [5.695, 6.786, 19.784], [2.112, 1.183, 19.881], [8.298, 6.531, 13.137], [10.89, 3.663, 23.152], [3.729, 7.672, 15.152], [9.138, 2.369, 23.524], [3.77, 1.304, 17.903], [2.139, 0.999, 22.046], [2.797, 9.698, 16.237], [5.639, 7.621, 23.532], [3.89, 3.661, 23.149], [9.392, 8.893, 19.248], [5.641, 0.998, 22.046], [9.218, 3.688, 19.239], [2.145, 6.389, 19.906], [4.112, 3.714, 15.045], [3.888, 2.41, 21.563], [8.745, 0.044, 18.312], [5.589, 1.354, 19.882], [2.143, 4.809, 23.583], [3.889, -0.117, 21.76], [9.14, 6.255, 22.064], [2.139, 2.369, 23.517], [1.239, 8.406, 17.593], [2.154, 5.14, 18.057], [9.14, 10.066, 23.58], [10.89, 5.139, 21.771], [7.579, 7.748, 19.491], [10.889, 8.918, 23.159], [2.282, 10.214, 18.262], [3.809, 6.412, 18.041], [5.64, 2.368, 23.518], [10.882, 2.414, 21.565], [8.994, 5.204, 17.63], [5.64, 4.808, 23.582], [0.441, 7.613, 19.402], [10.881, 7.665, 21.577], [9.137, 7.622, 23.538], [2.022, 8.947, 19.834], [7.388, 2.412, 21.564], [5.545, 3.942, 19.578], [9.139, 1.002, 22.049], [7.276, 2.783, 19.37], [5.642, 6.25, 22.06], [7.391, 3.661, 23.152], [7.016, 9.528, 18.798], [4.176, 9.438, 18.678], [0.253, 0.157, 14.064], [5.574, 0.086, 17.673], [3.89, 8.917, 23.155], [7.392, 5.137, 21.768], [2.141, 10.064, 23.577], [10.907, 2.565, 19.458], [5.638, 10.064, 23.578], [2.137, 7.622, 23.53], [9.141, 4.81, 23.584], [5.657, 5.379, 17.941], [3.922, 2.627, 19.458], [7.39, 8.916, 23.158], [2.114, 3.741, 19.592], [2.14, 6.251, 22.06], [7.39, -0.116, 21.764], [3.887, 7.662, 21.575], [9.114, 6.473, 19.949], [2.04, 1.999, 15.818], [10.827, 6.024, 18.121], [3.881, 5.611, 15.105], [6.561, 0.31, 13.057], [8.874, 9.097, 14.145], [7.244, 1.411, 17.886], [8.842, 10.068, 16.454], [2.03, 7.961, 15.883], [3.809, 2.368, 16.101], [9.144, 5.63, 15.761], [9.141, 0.522, 14.9], [4.415, 9.517, 15.019], [3.895, 3.827, 17.612], [0.69, 3.551, 17.456], [3.605, 5.58, 13.356], [6.091, 9.339, 14.029], [7.371, 7.572, 15.141], [10.206, 5.205, 13.554], [10.961, 1.06, 17.82], [7.734, 1.252, 14.07], [7.484, 6.673, 17.772], [4.909, 0.887, 15.734], [0.801, 8.056, 14.546]]}, "notes_on_the_results": {"known_limit": "Where our DFT code holds a lanthanide's 4f shell in the core, it uses pslibrary's PAW files with an added f projector. That projector was set by agreement with VASP, so a repeat in VASP isn't wholly independent. "}, "run_times": ["melt and quench of 2 cells with the learned potential PET-MAD, 64 runs (167 atoms): 2,218 to 6,392 s each on 4 vCPUs (AMD EPYC, Intel Xeon).", "r²SCAN relaxation in our DFT code, 128 runs (167 atoms): 130 to 1,013 s each on 16 vCPUs (AMD EPYC, Intel Xeon).", "HSE06 single point in our DFT code, 4 runs (167 atoms): 500 to 757 s each on 16 vCPUs (AMD EPYC)."]}